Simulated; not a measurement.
{"formula": "Rb3CaSn2Br9", "space_group": "P-3m1", "property": "Bader charges", "method": {"name": "r²SCAN+rVV10, with Bader's analysis of the density", "program": "our DFT code", "known_error": "In our tests on over 100 crystals, our DFT code's and VASP's mean charges of an element differed by 0.01 e in the median, and by about 0.3 e at most, in perchlorates, where our DFT code's match a calculation with all the electrons."}, "notes": ["Sites are numbered by element in the order of the structure's list, and are given only where an element's atoms differ by 0.05 e or more.", "A Bader charge is not an oxidation state: in a salt it's usually smaller, and in an alloy it also counts how the atoms share the space.", "Our own script averages the atoms' charges, and gives any maximum of the density on a bond between two like atoms of a non-metal or metalloid to those atoms.", "The values leave out spin–orbit coupling.", "The remaining notes are on the crystal's structure and ground state.", "The gap of a halide in r²SCAN+rVV10 is typically 25 to 35% too narrow, by our tests.", "With spin–orbit coupling a gap in r²SCAN+rVV10 is usually too narrow, so it needn't be nearer the real one than the gap without."], "values": {"mean_charges_e": {"Rb": 0.91, "Ca": 1.53, "Sn": 1.21, "Br": -0.74}, "charges_of_unlike_sites_e": {"Br1": -0.69, "Br2": -0.76}, "mean_basin_volumes_Å3": {"Rb": 34.9, "Ca": 13.1, "Sn": 21.7, "Br": 44.1}}, "structure": {"cell": {"a": 8.095, "c": 9.962}, "sites": [["Rb", "1a", 0, 0, 0], ["Rb", "2d", "1/3", "2/3", 0.3521], ["Ca", "1b", 0, 0, 0.5], ["Sn", "2d", "1/3", "2/3", 0.8336], ["Br", "3e", 0.5, 0, 0], ["Br", "6i", 0.165, 0.835, 0.6622]], "relaxed_in": "r²SCAN+rVV10", "starting_structure": "a calculated one from the Alexandria database"}, "ground_state": {"method": "r²SCAN+rVV10", "program": "our DFT code", "energy_above_hull_meV_per_atom": 72, "magnetic_order": "none"}, "run_times": {"this_property": ["Our DFT code, r²SCAN+rVV10 single point with Bader charges (15 atoms, 100 k-points): 24 s on 16 vCPUs (Intel Xeon)."]}}